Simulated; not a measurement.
{"formula": "AgGaO2", "space_group": "R-3m", "property": "the elastic constants, and the bulk, shear and Young's moduli", "method": {"name": "small strains, starting from the crystal as relaxed in optB88-vdW", "program": "VASP 6.6.1", "run_in": "optB88-vdW", "as_run": ["VASP strained the relaxed crystal, in optB88-vdW."], "in_general": "The cell is strained slightly along each independent direction, its atoms are relaxed, and the elastic constants are read from the stresses, in the ground state's own method and magnetic order. The moduli are Hill's means for a dense polycrystal at 0 K. They say how a perfect crystal gives at first, and nothing of when it yields or breaks. Our DFT code, VASP or ABINIT gives the forces and stresses, and our own scripts fit the constants to them. Outside our DFT code they also relax the atoms, and they correct VASP's stress for its cutoff."}, "notes": ["VASP strained the relaxed crystal, in optB88-vdW."], "caution": "Some of these results are doubtful; see the notes after them.", "values": {"bulk_modulus_in_GPa": 143, "shear_modulus_in_GPa": 47, "Young's_modulus_in_GPa": 126}, "structure": {"cell": {"a": 3.021, "c": 18.748}, "sites": [["Ag", "3a", 0, 0, 0], ["Ga", "3b", 0, 0, 0.5], ["O", "6c", 0, 0, 0.1126]], "relaxed_in": "optB88-vdW", "starting_structure": "a calculated one from the Open Quantum Materials Database"}, "notes_on_the_results": {"notes": ["Elastic constants in GPa (atoms relaxed under strains of about 1%, x along a and y in the plane of a and b): C₁₁ = 231, C₁₂ = 83.6, C₁₃ = 72.2, C₃₃ = 404, C₄₄ = 15.3, C₁₄ = 3.1.", "A polycrystal, by Hill's mean: bulk modulus 143 GPa, shear modulus 46.6 GPa, Young's modulus 126 GPa, Poisson's ratio 0.35. The crystal is so anisotropic that the mean is only a rough guide, since Reuss's and Voigt's bounds put the shear modulus between 30.0 and 63.3 GPa."]}, "run_times": {"this_calculation": ["The learned potential PET-OMat, finite-difference Hessian to precondition DFT's relaxation, 4 runs (4 atoms): 10 to 11 s each on 4 vCPUs (AMD EPYC), summing to 41 s.", "VASP, optB88-vdW relaxation in a fixed cell for the elastic constants, 4 runs (4 atoms, 1,323 k-points): from 1.9 min (2 steps) to 2.3 min (3 steps) on 16 vCPUs (AMD EPYC), summing to 8.3 min.", "Together these used 2.3 vCPU-hours."]}}